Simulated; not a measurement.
{"formula": "KY3F10", "space_group": "Fm-3m", "property": "point defect", "of": {"defect": "Yb on Y's site"}, "method": {"name": "r²SCAN supercell at one k-point, searched from several starting structures in PBEsol, corrected for its size, and set against HSE06's band edges", "program": "VASP 6.6.1, with our DFT code for the band edges and the permittivity, and pydefect 0.10.1 for the correction", "known_error": "Levels of a 4f shell weren't checked against measurement, but in r²SCAN Eu's lay 1.1 and 2.9 eV nearer the valence band, in two crystals, than an empirical model of spectra puts them; formation energies were 0.5 eV off for Schottky and Frenkel pairs, nearly all in halides, and a like calculation of neutral oxygen vacancies was 0.8 eV off."}, "notes": ["Charges from +1 to −1 were calculated, in a supercell of 112 atoms whose images lie 11.5 Å apart. There, at one mean-value k-point, away from Γ, VASP relaxed nine defect structures with PBEsol, and then, with r²SCAN, the best at each charge that the defect held. A relaxation stops, often at its first step in the second functional, once it is predicted to gain under 4 meV more in the first or 8 meV in the second, and that gain is counted. One that runs out of steps may have up to 50 meV left. The size correction (after Kumagai and Oba) uses a static permittivity of 9.4.", "Only the nearest neighbours are listed, so longer bonds may be left out.", "The remaining notes are on the crystal's structure and ground state.", "The gap of a halide in r²SCAN is typically 25 to 35% too narrow, by our tests."], "caution": "Some of these results are doubtful; see the notes after them.", "structure": {"cell": {"a": 11.54}, "sites": [["K", "8c", 0.25, 0.25, 0.25], ["Y", "24e", 0.2599, 0, 0], ["F", "32f", 0.3879, 0.3879, 0.3879], ["F", "48h", 0, 0.1659, 0.1659]], "relaxed_in": "r²SCAN", "starting_structure": "a measured one from the Crystallography Open Database"}, "values": {"stable_charges": null, "transition_levels": null, "formation_energy_with_fermi_level_at_valence_band_top_eV": null, "formation_energy_with_fermi_level_in_mid_gap_eV": null}, "ground_state": {"method": "r²SCAN", "program": "our DFT code", "energy_above_hull_meV_per_atom": 0, "magnetic_order": "none"}, "notes_on_the_results": {"notes": ["The band edges are HSE06's, by our DFT code, 9.2 eV apart. Aligned by the mean electrostatic potential, HSE06's valence-band top lies 1.06 eV below r²SCAN's, and its conduction-band bottom 0.46 eV above r²SCAN's, whose gap is 7.64 eV with the supercell's settings. Unless it is said below, a deep level stays put while those edges move, so its depth changes by that edge's shift.", "The defect's levels aren't settled, since at a charge of +1 a run didn't finish or didn't settle.", "The study goes on without counting those runs of the defect, so none of the numbers below is settled. That leaves no calculated state at a charge of +1, though one there may be stable. It may lie far lower, so any formation energy below may be far too high, and any charge beyond those that were calculated is a guess. As the Fermi level rises through the gap, the defect's charge goes from 0 to −1. (0/−1) lies 6.77 eV above the valence-band top and 2.39 eV below the conduction-band bottom. A missing state could only deepen the acceptor level.", "At a charge of −1, it has 8 F at 2.27 to 2.46 Å, where Y had 8 F at 2.20 to 2.35 Å. At a charge of 0, with one unpaired electron and 98% of the atoms' spin on one Yb, it has 8 F at 2.17 to 2.34 Å, where Y had 8 F at 2.20 to 2.35 Å.", "Formation energy, not settled: 0.01 eV with the Fermi level in mid-gap (0.01 eV at the valence-band top and −2.38 eV at the conduction-band bottom), under the conditions of growth that favour the defect most, with chemical potentials, counted from the elements at 0 K, of −4.50 eV for Yb and −5.86 eV for Y, in equilibrium with solid KYb₃F₁₀ from the Materials Project. Where the energy is below zero, the defect would form until it had moved the Fermi level.", "At a charge of −1 the defect can capture a hole from the valence-band top, which frees 6.77 eV. Its luminescence isn't settled, since its levels aren't, so these numbers are only for information. The atoms then move, by 1.9 amu^½ Å in mass-weighted distance, and give 1.32 eV to phonons, so the emission peaks at 5.45 eV. Of that relaxation, 0.55 eV is the correction for the cell's size, mostly for the ions' polarisation beyond it. The motion and its forces are only those within the cell. By the forces that set off that motion, the phonons' mean energy is 54 meV, and so the Huang–Rhys factor is 24. That makes the band 0.63 eV wide at half its height in the cold, and 0.71 eV at 300 K. The two states' parabolas cross 5.6 eV up, which is the classical barrier to capture without light. Any error in HSE06's gap passes into these energies.", "At a charge of +1 and −1 at least one starting structure didn't settle, or rearranged the whole cell, and is left out. Where Yb has a partly filled d or f shell, its levels are less sure, since r²SCAN misplaces such a shell. Spin–orbit coupling is left out, though it is strong in the f shell of Yb."]}, "run_times": {"this_property": ["Our DFT code, r²SCAN single point (28 atoms, 3×3×3 k-mesh): 7 s on 4 vCPUs (AMD EPYC).", "Our DFT code, HSE06 single point (28 atoms, 16 k-points): 31 s on 16 vCPUs (AMD EPYC).", "Our DFT code, r²SCAN single point with band energies (28 atoms, 4×4×4 k-mesh, bands at 4 k-points): 10 s on 4 vCPUs (AMD EPYC).", "Our DFT code, r²SCAN DFPT Γ-point phonons, permittivity and Born charges with their ground state (28 atoms, 3×3×3 k-mesh, further k-points of its own for the field's response): 38 s on 16 vCPUs (AMD EPYC).", "pydefect, finite-size charge corrections, 5 runs: 2 to 4 s each on 4 vCPUs, summing to 16 s.", "Its runs, timed or not, include those on the perfect crystal, and any on an element, but not those behind its hull of competing phases."]}}